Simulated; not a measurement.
{"formula": "YRuCu", "space_group": "Cmcm", "property": "Mössbauer parameters", "of": {"nucleus": "99Ru"}, "method": {"name": "r²SCAN", "program": "dft", "known_error": "In our tests its isomer shifts missed 11 measured ones by 0.06 mm/s on average, of a range of 1.9."}, "notes": ["The parameters are for atoms at rest. Velocities are for the γ ray of 89.4 keV. The coupling is eQVzz, for the excited level's tabulated quadrupole moment Q of +231 mb (Stone, IAEA, INDC(NDS)-0833, 2021).", "The isomer shift is against Ru metal, from the density at the nucleus by a straight line that is fitted to the measured shifts of 11 sites. Four of those are complex ions, which we calculated in salts of our own choice. We haven't compared this nucleus's calculated couplings with measured ones."], "values": {"sites": {"Ru": {"isomer_shift_mm_per_s": 0.01, "quadrupole_coupling_mm_per_s": -0.55, "Vzz_1e21_V_per_m2": -7.15, "asymmetry": 0.74, "Vzz_axis": "along a"}}}, "structure": {"cell": {"a": 4.338, "b": 9.512, "c": 5.125}, "sites": [["Y", "4c", 0, 0.2918, 0.25], ["Ru", "4a", 0, 0, 0], ["Cu", "4c", 0, 0.5753, 0.25]], "relaxed_in": "r²SCAN", "starting_structure": "a calculated one from the Alexandria database"}, "ground_state": {"method": "r²SCAN", "program": "dft", "energy_above_hull_meV_per_atom": 69, "magnetic_order": "none"}, "notes_on_the_results": {"notes": ["By Löwdin's projections, Ru's d orbitals hold 7.47 electrons, and dxy + dx²−y² − (dxz + dyz)/2 − dz² is −0.10, with z along the axis of Vzz. These counts move charge from anions to cations, so they compare only between sites with like neighbours, and to about 0.03 electron. A positive imbalance makes Vzz more positive, but uneven p orbitals, which aren't counted, often outweigh it.", "The remaining notes are on the crystal's structure and ground state.", "The crystal lies 69 meV per atom above another structure of this formula, one from Alexandria in space group Imma."]}, "run_times": {"this_property": ["r²SCAN single point with electric field gradients, 2 runs (6 atoms): 17 s (1,920 k-points) and 22 s (3,900 k-points) on 16 vCPUs (Intel Xeon).", "r²SCAN single point (6 atoms, 864 k-points): 39 s on 4 vCPUs (Intel Xeon).", "Together these used 13 vCPU-minutes."]}}